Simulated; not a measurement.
{"formula": "C5H11Cl3GaN", "space_group": "P-1", "property": "Bader charges", "method": {"name": "r²SCAN+rVV10, with Bader's analysis of the density", "program": "our DFT code", "known_error": "In our tests on over 100 crystals, our DFT code's and VASP's mean charges of an element differed by 0.01 e in the median, and by about 0.3 e at most, in perchlorates, where our DFT code's match a calculation with all the electrons."}, "notes": ["Sites are numbered by element in the order of the structure's list, and are given only where an element's atoms differ by 0.05 e or more.", "A Bader charge is not an oxidation state: in a salt it's usually smaller, and in an alloy it also counts how the atoms share the space.", "Our own script averages the atoms' charges, and gives any maximum of the density on a bond between two like atoms of a non-metal or metalloid to those atoms.", "The remaining notes are on the crystal's structure and ground state.", "In a crystal of molecules, the gap in r²SCAN+rVV10 was typically 35 to 45% narrower than by G₀W₀ in our tests."], "structure": {"cell": {"a": 6.586, "b": 8.234, "c": 9.187, "alpha": 83.26, "beta": 82.33, "gamma": 80.23}, "sites": [["N", "2i", 0.1805, 0.39, 0.297], ["H", "2i", 0.0774, 0.6489, 0.7983], ["H", "2i", 0.0749, 0.0763, 0.313], ["H", "2i", 0.1177, 0.3467, 0.3994], ["H", "2i", 0.0819, 0.0731, 0.1208], ["H", "2i", 0.1509, 0.3618, 0.0775], ["H", "2i", 0.3588, 0.8747, 0.7055], ["H", "2i", 0.4167, 0.1083, 0.4189], ["H", "2i", 0.4214, 0.939, 0.2127], ["H", "2i", 0.4638, 0.4011, 0.3737], ["H", "2i", 0.475, 0.3948, 0.1806], ["H", "2i", 0.4499, 0.1106, 0.0829], ["Ga", "2i", 0.0971, 0.6336, 0.2741], ["C", "2i", 0.09, 0.3112, 0.187], ["C", "2i", 0.147, 0.1242, 0.2056], ["C", "2i", 0.3816, 0.0731, 0.1946], ["C", "2i", 0.4112, 0.3422, 0.2883], ["C", "2i", 0.4718, 0.1551, 0.3063], ["Cl", "2i", 0.2065, 0.7289, 0.4556], ["Cl", "2i", 0.2383, 0.315, 0.706], ["Cl", "2i", 0.2466, 0.7127, 0.0602]], "relaxed_in": "r²SCAN+rVV10", "starting_structure": "a measured one from the Crystallography Open Database"}, "values": {"mean_charges_e": {"N": -1.16, "H": 0.07, "Ga": 1.66, "C": 0.12, "Cl": -0.61}, "charges_of_unlike_sites_e": {"H1": 0.05, "H2": 0.01, "H3": 0.42, "H4": 0.03, "H5": 0.04, "H6": 0.02, "H7": 0.01, "H8": 0.03, "H9": 0.06, "H10": 0.05, "H11": 0.01, "C1": 0.27, "C2": 0.02, "C3": 0.02, "C4": 0.27, "C5": 0.02}, "mean_basin_volumes_Å3": {"N": 10.1, "H": 6.6, "Ga": 10.5, "C": 8.2, "Cl": 33.7}}, "ground_state": {"method": "r²SCAN+rVV10", "program": "our DFT code", "energy_above_hull_meV_per_atom": 58, "magnetic_order": "none"}, "notes_on_the_results": {"notes": ["The basins leave out 3% of the cell, where the density is under 0.001 electrons per bohr³."]}, "run_times": {"this_property": ["Our DFT code, r²SCAN+rVV10 single point with Bader charges (42 atoms, 84 k-points): 25 s on 16 vCPUs (AMD EPYC)."]}}